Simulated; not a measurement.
{"material": "amorphous SiO₂/largely crystalline HfO₂ with an oxide layer of 50% Ge and 50% Pm", "family": "dipole layers between amorphous silica and largely crystalline hafnia", "design": {"dopant": "Pm", "codopant": "Ge", "share": 50}, "added_cations_1e14_per_cm2": {"Ge": 3.63, "Pm": 3.63}, "method": "Learned potentials made this structure. NEP89 quenched the two films, and PET-MAD relaxed them, and then, with every mass set to 25 u, melted the middle of the stack at 5000 K, held it at 3200 K for 4.5 ps, cooled it to 1400 K in 9 ps and then to 100 K, and relaxed it. r²SCAN in our DFT code at 500 eV (PAW, Γ point, dipole correction) then relaxed it for up to 12 steps, towards 0.12 eV/Å. Atoms tagged 0 stayed where the potentials put them, and those tagged 2 moved as one body. The undoped stacks' and crystalline oxides' values were calculated beforehand in our DFT code, with the same PAW files. A threshold shift is the vacuum step of a blank, which is the same stack with a layer of HfO₂, less this stack's. The learned potential is poor for open 4f shells, so it melted La in place of Pm, and only the DFT relaxation tells the two apart. There Pm is trivalent, with its 4f electrons held in the core, so their levels are left out of the gap.", "check_against_measurements": "This method missed its check: for six elements, differences between mean shifts were 0.32 V off, where 0.25 was allowed and predicting no change gives 0.44. That supports a large change's direction, and not its size. The other quantities are unchecked. No measured shift was compared for Ge. No measured shift was compared for Pm.", "limits": "There is no silicon channel, gate metal or fixed charge, and the layer was put at the interface by hand. The potentials have no explicit long-range electrostatics. PET-MAD's energies favour large dipoles more than r²SCAN's do, so it probably exaggerates differences between layers. The slab's free faces can set its gap. The melt's height is fixed by an assumed volume for each oxide, which the added thickness mostly repeats.", "note": "This is one small glass. Its step scatters from glass to glass by 0.6 to 1.2 V, depending on the layer, so only the mean of many is a prediction. A state's shares are as our DFT code divides it among the atoms, and another division would give other shares.", "caution": "Some of these results are doubtful; see the notes after them.", "zero_of_the_shifts": "The blank only adds HfO₂ to HfO₂, which should shift nothing, yet its vacuum step lies 0.26 ± 0.05 V from that of the stack with no layer, for an unknown cause. So the zero of these shifts is unsure by about that much, and those from the blank were mostly more negative than the measured ones. This layer's mean shift is negative from the blank and positive from the stack with no layer, so the calculation doesn't show which way it moves a threshold.", "threshold_shift_of_all_cells_V": {"mean": -0.233, "standard_error": 0.072, "cells": 126, "mean_from_the_stack_with_no_layer": 0.036}, "r2SCAN": {"vacuum_step_hafnia_less_silica_eV": -2.848, "slab_gap_eV": 3.231, "highest_filled_state_shares": {"O": 0.96, "Si": 0.04, "Hf": 0.0, "Pm": 0.0, "Ge": 0.0}, "lowest_empty_state_shares": {"O": 0.47, "Si": 0.0, "Hf": 0.51, "Pm": 0.01, "Ge": 0.01}, "threshold_shift_V": 1.849, "largest_force_left_eV_per_angstrom": 0.373, "dopants": {"Ge": {"effective_coordination_number": 4.12, "oxygen_bond_angstrom": 1.785, "share_of_its_oxygens_on_Si": 0.35, "share_of_its_oxygens_on_Hf": 0.47}, "Pm": {"effective_coordination_number": 6.0, "oxygen_bond_angstrom": 2.435, "share_of_its_oxygens_on_Si": 0.17, "share_of_its_oxygens_on_Hf": 0.74}}, "Si_O_Si_bridges": 44, "oxygens_on_one_Si": 9, "O_O_bonds": 0}, "structure_from_the_learned_potentials": {"cell_angstrom": [10.5, 10.5, 30.0], "elements": "O O Si Si Si Si O Si O O O Si O O O O O O O O Si Si Si Si O O O O O O O Si O O O O O O Si O Si O O O Si Si Si Si O O Si Si Si O O O Si O O O O O O Si Si Si O O O O O O Hf O O O Hf O Hf O O Hf Hf O Hf O O O O Hf O Hf Hf O O O O O O O O O O O O O O O O Hf O O Hf Hf O Hf O O O O Hf Hf Hf O Hf Hf Hf Hf O O O O O O Hf O O O O Hf Hf O O Hf O O O Pm O O Ge O O O O O Ge O Ge Pm Pm Pm O Ge O O", "tags": "0100001111100111010100100100001000100110110110111110111110110001001100001121112222212221222111221122212121111112122221121212122112112221121121211111111111111111111111", "positions_angstrom": [[1.488, 1.186, 7.277], [3.332, 1.376, 10.161], [5.208, 3.607, 6.621], [2.001, 6.512, 8.842], [0.108, 1.765, 7.971], [2.524, 10.424, 7.051], [9.144, 2.779, 11.399], [9.863, 1.338, 11.542], [2.31, 3.599, 10.901], [4.404, 10.204, 13.4], [7.492, 4.187, 12.556], [10.142, 4.735, 8.271], [2.964, 9.984, 8.569], [9.473, 8.119, 10.455], [4.598, 9.649, 10.742], [7.404, 9.828, 14.197], [0.076, 7.246, 5.477], [9.001, 8.16, 13.013], [6.92, 10.474, 6.489], [5.359, 7.74, 12.736], [5.449, 0.636, 6.823], [6.545, 5.991, 6.762], [3.573, 4.478, 11.38], [3.738, 6.014, 6.486], [5.057, 3.62, 8.237], [6.811, 4.072, 10.269], [7.717, 6.801, 6.006], [5.443, 2.107, 6.144], [2.614, 6.814, 5.653], [1.752, 9.341, 6.119], [2.274, 7.173, 10.247], [5.653, 4.68, 9.3], [9.348, 0.839, 7.462], [1.266, 7.563, 7.845], [7.544, 9.598, 11.414], [9.539, 5.99, 7.45], [3.376, 6.123, 8.07], [2.861, 8.384, 12.402], [8.358, 4.236, 10.961], [9.103, 8.836, 6.592], [4.363, 8.999, 12.266], [0.726, 2.034, 9.434], [10.342, 3.314, 7.491], [9.321, 0.436, 12.822], [6.012, 3.578, 12.893], [9.23, 7.217, 6.406], [1.904, 2.072, 10.547], [8.306, 9.647, 12.869], [4.431, 5.204, 10.214], [9.141, 4.428, 9.491], [0.571, 1.602, 15.189], [4.172, 0.146, 9.448], [2.179, 7.033, 11.847], [5.572, 4.69, 14.042], [8.962, 5.737, 11.609], [0.64, 6.955, 12.279], [9.605, 7.19, 11.805], [7.96, 9.428, 8.686], [0.994, 1.434, 11.744], [9.509, 0.326, 10.278], [6.523, 4.466, 6.195], [3.907, 4.44, 6.058], [3.986, 0.092, 6.303], [8.603, 9.481, 10.163], [1.427, 7.761, 6.229], [8.323, 10.082, 7.26], [4.631, 3.475, 12.053], [2.995, 5.695, 12.305], [5.176, 6.732, 6.295], [1.083, 5.178, 8.882], [6.45, 5.825, 8.413], [5.37, 0.556, 8.442], [7.767, 1.652, 20.279], [4.856, 3.092, 19.934], [7.459, 4.286, 22.701], [0.388, 0.708, 18.813], [7.472, 7.034, 20.241], [10.044, 8.566, 17.393], [7.46, 8.067, 24.08], [0.464, 6.82, 22.498], [3.959, 4.291, 22.71], [5.71, 5.402, 22.984], [3.958, 8.07, 24.085], [0.039, 5.876, 18.589], [5.71, 0.158, 22.992], [0.46, 4.29, 22.71], [9.209, 1.521, 24.472], [5.953, 0.596, 20.568], [2.208, 1.526, 24.48], [3.959, 2.822, 24.104], [5.71, 1.523, 24.47], [0.422, 6.782, 20.403], [3.982, 1.333, 20.257], [2.102, 5.601, 20.915], [2.21, 9.218, 24.516], [2.209, 3.97, 24.523], [4.185, 6.644, 15.161], [9.609, 6.252, 15.946], [9.206, 3.966, 24.522], [0.462, 9.544, 22.7], [3.952, 1.572, 22.517], [0.941, 8.517, 19.628], [2.208, 6.775, 24.463], [4.478, 1.468, 15.394], [7.458, 1.568, 22.515], [5.359, 5.771, 20.776], [5.202, 8.03, 17.556], [7.606, 5.899, 18.638], [4.372, 0.942, 18.308], [5.744, 9.66, 18.55], [1.749, 0.895, 14.302], [3.947, 6.82, 22.499], [9.521, 9.48, 19.273], [0.461, 8.068, 24.085], [5.712, 9.214, 24.512], [2.21, 0.164, 22.997], [7.46, 9.541, 22.694], [3.442, 6.753, 19.165], [8.477, 0.791, 18.484], [3.958, 9.545, 22.7], [4.169, 7.745, 20.648], [0.459, 2.821, 24.104], [0.75, 1.87, 20.482], [9.211, 6.771, 24.452], [8.879, 4.41, 19.002], [9.209, 5.402, 22.984], [2.209, 5.408, 22.989], [3.714, 4.714, 19.855], [5.977, 8.368, 20.464], [5.712, 3.968, 24.522], [9.507, 2.894, 20.332], [4.063, 4.763, 17.812], [5.708, 6.774, 24.45], [0.461, 1.573, 22.517], [7.459, 2.819, 24.1], [9.197, 8.009, 20.615], [9.169, 5.532, 20.823], [9.208, 9.211, 24.51], [2.338, 2.948, 20.019], [6.409, 0.997, 14.955], [9.211, 0.158, 22.993], [3.083, 9.547, 15.907], [7.458, 6.814, 22.496], [3.818, 6.675, 17.071], [7.274, 3.162, 19.087], [9.254, 0.299, 20.897], [9.533, 3.297, 17.442], [8.655, 4.281, 14.809], [9.72, 0.718, 15.851], [7.663, 8.736, 18.721], [3.339, 0.272, 14.733], [7.127, 2.62, 15.852], [1.193, 1.774, 16.715], [3.868, 9.471, 19.631], [10.395, 2.894, 14.516], [6.438, 10.329, 16.744], [0.187, 6.903, 17.113], [6.338, 2.061, 13.301], [5.514, 6.496, 14.063], [2.193, 9.833, 17.881], [7.837, 8.347, 16.157], [5.448, 2.875, 17.458], [7.04, 6.697, 14.875], [9.892, 1.565, 17.441], [2.186, 0.469, 20.918], [1.891, 7.206, 16.93]]}, "structure_after_r2SCAN": {"cell_angstrom": [10.5, 10.5, 30.0], "elements": "O O Si Si Si Si O Si O O O Si O O O O O O O O Si Si Si Si O O O O O O O Si O O O O O O Si O Si O O O Si Si Si Si O O Si Si Si O O O Si O O O O O O Si Si Si O O O O O O Hf O O O Hf O Hf O O Hf Hf O Hf O O O O Hf O Hf Hf O O O O O O O O O O O O O O O O Hf O O Hf Hf O Hf O O O O Hf Hf Hf O Hf Hf Hf Hf O O O O O O Hf O O O O Hf Hf O O Hf O O O Pm O O Ge O O O O O Ge O Ge Pm Pm Pm O Ge O O", "tags": "0100001111100111010100100100001000100110110110111110111110110001001100001121112222212221222111221122212121111112122221121212122112112221121121211111111111111111111111", "positions_angstrom": [[1.488, 1.186, 7.277], [3.318, 1.368, 10.17], [5.208, 3.607, 6.621], [2.001, 6.512, 8.842], [0.108, 1.765, 7.971], [2.524, 10.424, 7.051], [9.098, 2.775, 11.398], [9.858, 1.348, 11.522], [2.288, 3.615, 10.864], [4.422, 10.209, 13.354], [7.443, 4.281, 12.569], [10.142, 4.735, 8.271], [2.964, 9.984, 8.569], [9.46, 8.082, 10.426], [4.612, 9.659, 10.71], [7.452, 9.874, 14.192], [0.076, 7.246, 5.477], [9.028, 8.175, 12.981], [6.92, 10.474, 6.489], [5.422, 7.755, 12.553], [5.449, 0.636, 6.823], [6.545, 5.991, 6.762], [3.552, 4.477, 11.349], [3.738, 6.014, 6.486], [5.057, 3.62, 8.237], [6.814, 4.077, 10.276], [7.717, 6.801, 6.006], [5.443, 2.107, 6.144], [2.614, 6.814, 5.653], [1.752, 9.341, 6.119], [2.278, 7.171, 10.246], [5.653, 4.68, 9.3], [9.348, 0.839, 7.462], [1.266, 7.563, 7.845], [7.564, 9.605, 11.411], [9.539, 5.99, 7.45], [3.376, 6.123, 8.07], [2.893, 8.387, 12.394], [8.36, 4.247, 10.965], [9.103, 8.836, 6.592], [4.383, 9.012, 12.212], [0.702, 2.026, 9.446], [10.342, 3.314, 7.491], [9.325, 0.463, 12.817], [5.976, 3.588, 12.829], [9.23, 7.217, 6.406], [1.897, 2.076, 10.54], [8.334, 9.655, 12.859], [4.443, 5.223, 10.222], [9.152, 4.474, 9.516], [0.678, 2.031, 15.011], [4.172, 0.146, 9.448], [2.204, 7.042, 11.843], [5.399, 4.705, 13.953], [9.036, 5.707, 11.707], [0.671, 6.997, 12.295], [9.64, 7.199, 11.794], [7.96, 9.428, 8.686], [0.988, 1.465, 11.761], [9.539, 0.298, 10.283], [6.523, 4.466, 6.195], [3.907, 4.44, 6.058], [3.986, 0.092, 6.303], [8.612, 9.468, 10.156], [1.427, 7.761, 6.229], [8.323, 10.082, 7.26], [4.595, 3.444, 11.996], [2.995, 5.688, 12.297], [5.176, 6.732, 6.295], [1.083, 5.178, 8.882], [6.45, 5.825, 8.413], [5.37, 0.556, 8.442], [7.497, 2.331, 19.816], [4.636, 3.757, 19.456], [7.204, 4.991, 22.291], [0.134, 1.28, 18.494], [7.179, 7.748, 19.852], [9.644, 9.034, 17.09], [7.204, 8.772, 23.67], [0.209, 7.525, 22.088], [3.704, 4.996, 22.3], [5.454, 6.107, 22.574], [3.702, 8.774, 23.675], [-0.074, 6.444, 18.228], [5.454, 0.863, 22.582], [0.204, 4.996, 22.3], [8.954, 2.226, 24.062], [5.666, 1.261, 20.281], [1.953, 2.23, 24.07], [3.704, 3.526, 23.694], [5.454, 2.228, 24.06], [0.161, 7.431, 20.004], [3.794, 2.025, 19.808], [1.928, 6.389, 20.517], [1.954, 9.923, 24.106], [1.954, 4.675, 24.113], [4.102, 6.943, 14.822], [9.432, 6.66, 15.681], [8.95, 4.671, 24.112], [0.207, 10.25, 22.29], [3.696, 2.277, 22.107], [0.689, 9.159, 19.221], [1.952, 7.48, 24.053], [4.674, 1.788, 15.144], [7.202, 2.273, 22.105], [5.055, 6.433, 20.319], [5.27, 8.3, 17.274], [7.508, 6.678, 18.193], [4.341, 1.587, 17.929], [5.404, 10.16, 18.121], [1.882, 1.04, 14.439], [3.692, 7.526, 22.089], [9.233, 10.119, 18.916], [0.206, 8.773, 23.674], [5.456, 9.919, 24.102], [1.954, 0.869, 22.587], [7.204, 10.246, 22.283], [3.121, 7.327, 18.633], [8.248, 1.458, 18.088], [3.702, 10.25, 22.29], [3.79, 8.288, 20.176], [0.204, 3.526, 23.694], [0.516, 2.54, 20.074], [8.955, 7.476, 24.042], [8.672, 5.074, 18.573], [8.954, 6.106, 22.574], [1.954, 6.113, 22.578], [3.441, 5.326, 19.3], [5.585, 8.996, 20.087], [5.457, 4.672, 24.112], [9.239, 3.548, 19.913], [3.885, 5.36, 17.311], [5.452, 7.479, 24.04], [0.206, 2.278, 22.107], [7.204, 3.524, 23.69], [8.958, 8.658, 20.27], [8.914, 6.181, 20.409], [8.953, 9.916, 24.1], [2.052, 3.677, 19.58], [6.706, 1.273, 14.822], [8.955, 0.863, 22.583], [3.484, 9.862, 16.048], [7.202, 7.519, 22.086], [3.626, 7.402, 16.615], [7.046, 3.846, 18.574], [8.96, 0.98, 20.506], [9.446, 3.929, 17.07], [8.753, 4.642, 14.558], [9.718, 1.243, 15.599], [7.366, 9.419, 18.526], [3.565, 0.488, 14.688], [7.197, 3.045, 15.586], [1.167, 2.303, 16.565], [3.486, 9.986, 19.057], [10.596, 3.301, 14.239], [6.369, 10.599, 16.45], [-0.011, 7.48, 16.747], [6.388, 2.045, 13.06], [5.478, 6.51, 13.863], [1.811, 10.341, 17.501], [7.439, 8.382, 16.141], [5.254, 3.479, 16.895], [6.969, 6.658, 14.739], [9.725, 2.186, 17.116], [1.972, 1.178, 20.5], [1.62, 8.002, 16.472]]}, "notes_on_the_results": {"known_limit": "Where our DFT code holds a lanthanide's 4f shell in the core, it uses pslibrary's PAW files with an added f projector. That projector was set by agreement with VASP, so a repeat in VASP isn't wholly independent. "}, "run_times": ["melt and quench of 2 cells with the learned potential PET-MAD, 64 runs (166 atoms): 2,229 to 7,440 s each on 4 vCPUs (AMD EPYC, Intel Xeon).", "r²SCAN relaxation in our DFT code, 127 runs (166 atoms): 146 to 2,264 s each on 16 vCPUs (AMD EPYC, Intel Xeon).", "HSE06 single point in our DFT code, 4 runs (166 atoms): 524 to 1,050 s each on 16 vCPUs (AMD EPYC, Intel Xeon)."]}